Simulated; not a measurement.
{"formula": "Rb2Pu2HfSe6", "space_group": "C2/m", "property": "magnetic ground state among collinear orders", "method": {"name": "r²SCAN+rVV10", "program": "dft", "known_error": "On compounds of Ce, Yb and the actinides in our tests, it told rightly whether a magnet has a net moment or is an antiferromagnet in 29 of 41, and gave moments to 30 of 43 that have no magnetic order."}, "notes": ["The moments are spins alone, and a site's is that within a sphere whose radius is about 0.4 of its atom's shortest bond.", "A label such as Se1 counts that element's sites, in the structure's order.", "The values with spin–orbit coupling rest on a further run, with no atom moved and the spins started along c. All the others leave it out. A small change in an actinide's spin doesn't show that the coupling matters little.", "A partly filled 5f shell has several states in r²SCAN, and a calculation can end in one that is up to 0.1 eV per atom above the lowest, with another gap and another ranking of the magnetic orders.", "The moments on plutonium are the spins alone, without the orbital moment, which opposes the spin and is usually as large or larger. The real moments on plutonium, and their order, may be quite different, or they may vanish. With five 5f electrons plutonium's real moment is about 1 μB at most, and with six it is zero, so a larger spin here doesn't mean a larger real moment.", "r²SCAN puts the filled 5f levels of plutonium too high and the empty ones too low, so the real gap may be much wider than r²SCAN's."], "caution": "Some of these results are doubtful; see the notes after them.", "values": {"magnetic_order": "ferromagnetic", "kind_of_order_is_decided_in_this_method": false, "net_moment_μB_per_formula_unit": 10.0, "magnetisation_T": 0.33, "site_moments_μB": {"Pu": 4.81, "Se1": -0.05, "Se2": -0.05}, "with_spin_orbit": {"sizes_of_spin_moments_μB": {"Pu": 4.64}, "net_spin_moment_μB_per_formula_unit": 9.72}, "without_it_on_the_same_k_points": {"sizes_of_spin_moments_μB": {"Pu": 4.81}, "net_spin_moment_μB_per_formula_unit": 10.0}, "list_of_orders": [{"order": "parallel spins", "energy_meV_per_magnetic_atom": 0}, {"order": "spins opposed in none of the Pu–Pu pairs at 4.10 Å, none at 4.15 Å and all at 8.33 Å", "energy_meV_per_magnetic_atom": 0.1}, {"order": "spins opposed in none of the Pu–Pu pairs at 4.10 Å, half at 4.15 Å and half at 8.33 Å", "energy_meV_per_magnetic_atom": 0.9}, {"order": "spins opposed in none of the Pu–Pu pairs at 4.10 Å, half at 4.15 Å and none at 8.33 Å", "energy_meV_per_magnetic_atom": 2.2}, {"order": "spins opposed in all of the Pu–Pu pairs at 4.10 Å, none at 4.15 Å and all at 8.33 Å", "energy_meV_per_magnetic_atom": 5.8}]}, "structure": {"cell": {"a": 7.228, "b": 12.284, "c": 8.369, "beta": 107.25}, "sites": [["Rb", "4g", 0, 0.1726, 0], ["Pu", "4h", 0, 0.3332, 0.5], ["Hf", "2c", 0, 0, 0.5], ["Se", "4i", 0.2419, 0, 0.3087], ["Se", "8j", 0.223, 0.1546, 0.6933]], "relaxed_in": "r²SCAN+rVV10", "starting_structure": "a calculated one from the Alexandria database"}, "ground_state": {"method": "r²SCAN+rVV10", "program": "dft", "energy_above_hull_meV_per_atom": 9}, "notes_on_the_results": {"notes": ["By their coarse meshes of k-points, the list's energies can be several meV off.", "The magnetic order is undecided, since the lowest states are too close to rank with confidence. One of them has opposed spins and no net moment, and the values are for another.", "This is the lowest state found from 11 collinear starts. The list's distances and energies, per Pu, are from rougher runs with fewer k-points, on the structure relaxed from parallel spins. With the full k-points, and relaxed only where that promised a gain, the best other state lies within 0.1 meV per Pu of it. In the rougher runs, an opposed order at +0.9 meV per Pu has a gap in r²SCAN+rVV10 that is 0.34 eV wider than parallel spins'. The list leaves out further states, from +6.0 up."]}}